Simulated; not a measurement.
{"property": "core-level binding energies and their shifts (XPS)", "surface": "bare amorphous InGaZnO₄", "species": "H2O (water), after a reaction on the surface. It is split into OH (bonded to the surface's Ga and In) and H (bonded to the surface's O). Within the adsorbate 1 O–H bond opened. Within the slab 1 In–O bond opened and 2 In–O and 1 Zn–O bonds formed.", "structure_from": "r²SCAN+rVV10 in our DFT code relaxed it, after a search with a learned potential. That search was for the whole adsorbate and met this product on the way, so other products may lie lower, and the barrier to it wasn't calculated. In that functional it lies at -1.55 eV from the clean slab and the free adsorbate.", "series": ["Core levels of the products of the adsorption of the hydrides of C, N, O and F on bare amorphous InGaZnO₄, changing the element", "Core levels of the products of the adsorption of water and the alcohols, ROH, on bare amorphous InGaZnO₄, changing the group R", "Core levels of the products of the adsorption of OHx on bare amorphous InGaZnO₄, changing the number of H", "Core levels of the products of the adsorption of oxidants on bare amorphous InGaZnO₄, changing the oxidant"], "slab": "The slab was cut from a glass that the learned potential PET-MAD-S 1.6 quenched from the melt, and that r²SCAN+rVV10 relaxed to zero stress. Its lower part is held, and carries three split water molecules. That potential placed the water, and annealed the slab, and r²SCAN+rVV10 then chose among several forms. Here its cell has 52 O, 12 Zn, 12 In, 12 Ga and 8 H in all, on 1.16 nm², which makes 0.86 of the added species per nm². This is one patch of 1.2 nm² of one glass, whose sites differ from each other and from other patches'.", "definition": "A binding energy is the energy that takes one electron out of that atom's core shell, with the other electrons relaxed and the nuclei held, as in the main line of an X-ray photoelectron spectrum (XPS). It counts from the clean face's vacuum level, with the substrate's own lines held where they are on the clean face, as spectra are aligned in practice. A measured spectrum counts from the sample's Fermi level, and so lies several eV lower, so it's the distances between the lines here, the substrate's included, that compare with one. A shift is this line less the other, so that a positive one is a higher binding energy. Its initial-state part is the change in the depth of the shell's Kohn–Sham level without a hole, and its final-state part is the rest, which is negative where the hole is better screened. Satellites, multiplets and vibrations are left out.", "method": "Plane-wave PAW DFT in VASP 6.6.1, in r²SCAN, HSE06 and PBEsol, all on that one structure, with a cutoff of 450 eV, real-space projectors, Gaussian smearing of 0.05 eV, the Γ point, and the Coulomb kernel cut off across the vacuum. The PAW files are O, Zn, In_d, Ga_d and H. Each energy is the difference of two self-consistent total energies, with and without the hole (ΔSCF). The hole is spherical and has no spin, and the rest of the core is frozen. The runs have no spin. The electron leaves the slab. Our own classical correction turns the thin slab, with a hole in every cell, into a thick solid with one hole. It treats the hole as a charge in a layered dielectric (after Komsa and Pasquarello, Phys. Rev. Lett. 110, 095505, 2013), whose permittivity is the slab's own answer to a field in r²SCAN. With a hole the bands' fillings are held, with few or no empty bands, so VASP's warnings of too few bands and of their order are expected. The energy is minimised until a step gains under 3 meV, or for at most 16 steps (twice, if those still gain over 30), in PBEsol from the ground state's orbitals, and then in each other functional from the last one's. That aims at the state which grows out of the ground state, though where the hole pulls an empty level down, electrons can drift into it. Charges are Bader's, from critic2, and count the hole's own. They're only a rough guide to a shift, since a hole makes its atom's basin swell, and the border between two atoms of one element moves easily. So a species' gain of Bader electrons overstates what the hole draws from the slab, most of all where its atom is bonded to the surface. A bond here is a distance within about 0.4 Å of the sum of two covalent radii.", "scale": "The calculation gives only differences, so each functional is made to match one measured line of each element, which no shift depends on: O 1s at 539.9 eV in H2O gas (as given by Ozaki et al., 2016); In 3d5/2 at 443.9 eV from the Fermi level in indium (as given by the X-Ray Data Booklet), with HSE06 made to match r²SCAN on InMe3 gas instead; Ga 2p3/2 at 1116.4 eV from the Fermi level in gallium (as given by the X-Ray Data Booklet), with HSE06 made to match r²SCAN on GaMe3 gas instead; Zn 2p3/2 at 1021.8 eV from the Fermi level in zinc (as given by the X-Ray Data Booklet), with HSE06 made to match r²SCAN on ZnMe2 gas instead. ", "known_errors": "Our lab check was on OH, water and small molecules on oxides, half of them on TiO₂. r²SCAN missed 14 measured shifts between two lines of one element in one sample by 0.30 eV on average, or 11% of their mean size (HSE06 by 0.31 eV and PBEsol by 0.29 eV), and by 1.1 at most, and had the right sign in 14 of the 14 of 0.2 eV or more. It missed 4 distances between lines of unlike elements by 0.34 eV on average, or 0.16% (HSE06 by 0.26 eV and PBEsol by 0.53 eV), and by 0.5 at most. That met our own marks. It had no case like this one, with such a species on this sort of substrate, so these values' errors may be larger. The scale of In, Ga and Zn is set in a metallic crystal, and carries over to other materials less well. On such scales r²SCAN's binding energies of gases were off from measurements by -0.1 to +0.1 eV for Sn, -1.2 to -0.3 eV for Ti, -1.1 to -0.3 eV for Cr, +0.3 to +0.4 eV for Fe and +0.2 to +0.9 eV for Co (at most 0.3%), and no other element was tested. A distance between such a line and another element's has that error too, and shifts between like compounds should be surer. On the molecules by which we chose the PAW files, r²SCAN's shifts differed on average from those of all-electron PySCF, whose whole core relaxes, by 0.03 eV for O (2%; 8 molecules; 0.05 eV in the final-state part alone), 0.04 eV for In (2%; 3 molecules; 0.08 eV in the final-state part alone), 0.04 eV for Ga (2%; 4 molecules; 0.29 eV in the final-state part alone) and 0.14 eV for Zn (6%; 3 molecules; 0.29 eV in the final-state part alone). In tests on a few insulators and semiconductors, a line moved by 0.03 eV on average and 0.16 at most with the holes twice as far apart, at the same coverage (21 holes, in PBEsol); by 0.03 eV on average and 0.10 at most with a thicker slab (9 holes, in PBEsol); by 0.01 eV on average and 0.08 at most with a finer k-mesh (15 holes, in PBEsol); by 0.03 eV on average and 0.13 at most with a cutoff of 600 eV and exact projectors (9 holes, in r²SCAN). Between our thin slabs of one compound, the distance of the substrate's own lines from each other varies by up to about 0.4 eV (0.7 in SrTiO₃). No shift of a surface species from a free molecule was checked against measurements, and such a one also has the error of the face's vacuum level. The lines are for this coverage, and include the field of the species in the other cells. In three PBEsol tests outside metals, a quarter of the coverage moved a line by 0.14 to 0.37 eV, or 14 to 27% of the species' change to the vacuum level. A line also depends on its structure: bonds 0.02 Å shorter moved one molecule's Hf 4f by 0.22 eV.", "not_calculated": "The lines of 3 further sorts of atom in or beside the species.", "substrate": {"about": "Its own lines are of a hole on one atom near the clean slab's middle, which is only 5 Å under its outermost atoms, moved by their initial-state shifts to the mean of that element's atoms there.", "binding_energy_eV": {"In 3d5/2": {"r²SCAN": 450.38, "HSE06": 450.5, "PBEsol": 450.19}, "Ga 2p3/2": {"r²SCAN": 1123.01, "HSE06": 1123.15, "PBEsol": 1122.76}, "Zn 2p3/2": {"r²SCAN": 1027.16, "HSE06": 1027.3, "PBEsol": 1027.0}, "O 1s": {"r²SCAN": 536.04, "HSE06": 536.05, "PBEsol": 536.09}}, "standard_deviation_of_those_atoms'_levels_in_r²SCAN_eV": {"In": 0.25, "Ga": 0.2, "Zn": 0.23, "O": 0.27}, "electronic_permittivity_in_the_slab's_middle_in_r²SCAN": 4.2, "change_of_the_vacuum_level_from_the_clean_face's_in_r²SCAN_eV": -0.7}, "lines": [{"line": "O 1s", "atom": "O1", "which_is": "O in OH, bonded to H, and to Ga and In of the surface", "atoms_like_it_with_itself": 1, "bond_lengths_ang": {"H": [0.97], "surface Ga": [1.92], "surface In": [2.14]}, "height_over_the_clean_face's_outermost_heavy_atom_ang": -0.2, "binding_energy_eV": {"r²SCAN": 538.43, "HSE06": 538.52, "PBEsol": 538.33}, "shifts": [{"from": "the substrate's own line", "eV": {"r²SCAN": 2.39, "HSE06": 2.47, "PBEsol": 2.24}, "initial-state_part_in_r²SCAN_eV": 1.34, "final-state_part_in_r²SCAN_eV": 1.05}, {"from": "free H2O's O bonded to 2 H", "eV": {"r²SCAN": -1.47, "HSE06": -1.38, "PBEsol": -1.57}, "initial-state_part_in_r²SCAN_eV": 1.85, "final-state_part_in_r²SCAN_eV": -3.32}], "in_r²SCAN": {"bader_charge_without_and_with_the_hole_e": [-1.27, -0.79], "species'_gain_of_bader_electrons_with_the_hole": 0.36, "correction_for_the_hole's_images_already_included_eV": 2.64}}, {"line": "In 3d5/2", "atom": "In2", "which_is": "surface In bonded to 3 O, and to O of the species", "atoms_like_it_with_itself": 1, "bond_lengths_ang": {"O": [1.97, 1.97, 2.24], "species O": [2.14]}, "height_over_the_clean_face's_outermost_heavy_atom_ang": -1.5, "binding_energy_eV": {"r²SCAN": 451.18, "HSE06": 451.33, "PBEsol": 450.98}, "shifts": [{"from": "the substrate's own line", "eV": {"r²SCAN": 0.79, "HSE06": 0.83, "PBEsol": 0.78}, "initial-state_part_in_r²SCAN_eV": 0.67, "final-state_part_in_r²SCAN_eV": 0.12}], "in_r²SCAN": {"bader_charge_without_and_with_the_hole_e": [1.8, 2.22], "correction_for_the_hole's_images_already_included_eV": 2.49}}, {"line": "Ga 2p3/2", "atom": "Ga3", "which_is": "surface Ga bonded to 4 O, and to O of the species", "atoms_like_it_with_itself": 1, "bond_lengths_ang": {"O": [1.85, 1.87, 1.95, 2.26], "species O": [1.92]}, "height_over_the_clean_face's_outermost_heavy_atom_ang": -1.6, "binding_energy_eV": {"r²SCAN": 1124.04, "HSE06": 1124.23, "PBEsol": 1123.74}, "shifts": [{"from": "the substrate's own line", "eV": {"r²SCAN": 1.03, "HSE06": 1.08, "PBEsol": 0.99}, "initial-state_part_in_r²SCAN_eV": 0.68, "final-state_part_in_r²SCAN_eV": 0.35}], "in_r²SCAN": {"bader_charge_without_and_with_the_hole_e": [1.89, 2.26], "correction_for_the_hole's_images_already_included_eV": 2.51}}, {"line": "O 1s", "atom": "O4", "which_is": "surface O bonded to H, Zn, In and Ga", "atoms_like_it_with_itself": 1, "bond_lengths_ang": {"H": [0.98], "Zn": [2.04], "In": [2.24], "Ga": [2.26]}, "hydrogen_bonds": ["donated to O, 2.12 Å from the H"], "height_over_the_clean_face's_outermost_heavy_atom_ang": -1.9, "binding_energy_eV": {"r²SCAN": 537.52, "HSE06": 537.56, "PBEsol": 537.45}, "shifts": [{"from": "the substrate's own line", "eV": {"r²SCAN": 1.49, "HSE06": 1.51, "PBEsol": 1.37}, "initial-state_part_in_r²SCAN_eV": 0.74, "final-state_part_in_r²SCAN_eV": 0.75}], "in_r²SCAN": {"bader_charge_without_and_with_the_hole_e": [-1.4, -0.9], "correction_for_the_hole's_images_already_included_eV": 2.46}}, {"line": "Zn 2p3/2", "atom": "Zn5", "which_is": "surface Zn bonded to 3 O", "atoms_like_it_with_itself": 1, "bond_lengths_ang": {"O": [1.82, 1.85, 2.04]}, "height_over_the_clean_face's_outermost_heavy_atom_ang": -1.4, "binding_energy_eV": {"r²SCAN": 1028.2, "HSE06": 1028.37, "PBEsol": 1028.05}, "shifts": [{"from": "the substrate's own line", "eV": {"r²SCAN": 1.05, "HSE06": 1.07, "PBEsol": 1.05}, "initial-state_part_in_r²SCAN_eV": 0.95, "final-state_part_in_r²SCAN_eV": 0.1}], "in_r²SCAN": {"bader_charge_without_and_with_the_hole_e": [1.28, 1.87], "correction_for_the_hole's_images_already_included_eV": 2.51}}], "agreement_of_the_functionals": {"shifts_whose_sign_they_agree_on": 6, "shifts_whose_sign_they_disagree_on": 0, "their_mean_span": "0.12 eV, or 9% of the shifts' mean size"}, "clean_face's_top_atoms'_binding_energies_in_r²SCAN_eV": ["Ga bonded to 4 O, 2.5 Å deep: 1122.68", "Ga bonded to 4 O, 1.2 Å deep: 1123.17", "Zn bonded to 3 O, 3.0 Å deep: 1027.48", "Zn bonded to 3 O, 1.9 Å deep: 1028.13", "O bonded to Ga and In, 0.0 Å deep: 535.19", "In bonded to 4 O, 1.1 Å deep: 450.23", "O bonded to 2 Ga and Zn, 3.1 Å deep: 536.43", "O bonded to Zn and 2 Ga, 0.9 Å deep: 537.14", "O bonded to Ga, Zn and In, 2.0 Å deep: 536.06", "O bonded to Ga, Zn and In, 2.1 Å deep: 536.50", "O bonded to 3 Ga, 2.8 Å deep: 535.98", "O bonded to 3 Ga, 1.5 Å deep: 537.15", "O bonded to 2 Ga, 0.4 Å deep: 535.70"], "structure": {"about": "In Å, with z along the outward normal. The atoms with lines are numbered, and the rest of the species and the slab's nearest atoms follow.", "cell_ang": [[10.829, 0.0, 0.0], [0.318, 10.751, 0.0], [0.0, 0.0, 22.0]], "atoms": ["O1 0.00 0.00 0.00", "In2 1.48 -0.92 -1.24", "Ga3 -0.44 1.26 -1.38", "O4 1.61 2.16 -1.70", "Zn5 0.82 3.94 -1.12", "H -0.75 -0.61 0.03", "H 2.38 1.76 -1.24", "O 2.25 5.05 -1.31", "O -0.73 2.98 -0.77", "O 0.33 0.26 -2.76", "O -2.38 1.17 -1.39", "O 0.71 -2.50 -2.12", "O 3.24 -0.13 -0.84", "In 1.85 1.61 -3.86", "O -1.92 -1.76 -1.65", "O -0.66 5.75 -2.26", "Zn 1.26 6.41 -2.20", "Ga -2.58 3.04 -1.06", "Ga 4.22 -0.44 -2.32", "O 2.75 3.52 -4.20", "Ga -3.08 -0.39 -2.11", "O 3.75 0.77 -3.60", "Zn 3.46 4.70 -2.77", "O 3.79 -2.11 -3.15", "In -0.69 -1.68 -3.55", "O -0.93 1.70 -4.91"]}, "run_times": ["the ground state of a slab in VASP, in PBEsol and then r²SCAN and then HSE06, with its answer to a field (96 atoms): 1,114 s on 16 vCPUs (Intel Xeon).", "a core hole of a slab in VASP, in PBEsol and then r²SCAN and then HSE06, 5 runs (96 atoms): 576 to 989 s each on 16 vCPUs (AMD EPYC, Intel Xeon)."]}